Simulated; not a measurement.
{"material": "amorphous SiO₂/largely crystalline HfO₂ with an oxide layer of 75% La and 25% Tl", "family": "dipole layers between amorphous silica and largely crystalline hafnia", "design": {"dopant": "Tl", "codopant": "La", "share": 75}, "added_cations_1e14_per_cm2": {"La": 5.44, "Tl": 1.81}, "method": "Learned potentials made this structure. NEP89 quenched the two films, and PET-MAD relaxed them, and then, with every mass set to 25 u, melted the middle of the stack at 5000 K, held it at 3200 K for 4.5 ps, cooled it to 1400 K in 9 ps and then to 100 K, and relaxed it. r²SCAN at 500 eV (PAW, Γ point, dipole correction) then relaxed it for up to 12 steps, towards 0.12 eV/Å. Atoms tagged 0 stayed where the potentials put them, and those tagged 2 moved as one body. The undoped stacks' and crystalline oxides' values were calculated beforehand in the DFT code, with the same PAW files. A threshold shift is the vacuum step of a blank, which is the same stack with a layer of HfO₂, less this stack's.", "check_against_measurements": "This method missed its check: for six elements, differences between mean shifts were 0.32 V off, where 0.25 was allowed and predicting no change gives 0.44. That supports a large change's direction, and not its size. The other quantities are unchecked. No measured shift was compared for Tl.", "limits": "There is no silicon channel, gate metal or fixed charge, and the layer was put at the interface by hand. The potentials have no explicit long-range electrostatics. PET-MAD's energies favour large dipoles more than r²SCAN's do, so it probably exaggerates differences between layers. The slab's free faces can set its gap. The melt's height is fixed by an assumed volume for each oxide, which the added thickness mostly repeats.", "note": "This is one small glass. Its step scatters from glass to glass by 0.6 to 1.2 V, depending on the layer, so only the mean of many is a prediction. A state's shares are as the DFT code divides it among the atoms, and another division would give other shares.", "zero_of_the_shifts": "The blank only adds HfO₂ to HfO₂, which should shift nothing, yet its vacuum step lies 0.26 ± 0.05 V from that of the stack with no layer, for an unknown cause. So the zero of these shifts is unsure by about that much, and those from the blank were mostly more negative than the measured ones.", "threshold_shift_of_all_cells_V": {"mean": -0.825, "standard_error": 0.069, "cells": 127, "mean_from_the_stack_with_no_layer": -0.556}, "r2SCAN": {"vacuum_step_hafnia_less_silica_eV": -1.188, "slab_gap_eV": 3.836, "highest_filled_state_shares": {"O": 0.94, "Si": 0.0, "Hf": 0.03, "La": 0.02, "Tl": 0.01}, "lowest_empty_state_shares": {"O": 0.37, "Si": 0.01, "Hf": 0.12, "La": 0.06, "Tl": 0.44}, "threshold_shift_V": 0.212, "largest_force_left_eV_per_angstrom": 0.101, "dopants": {"La": {"effective_coordination_number": 5.36, "oxygen_bond_angstrom": 2.426, "share_of_its_oxygens_on_Si": 0.33, "share_of_its_oxygens_on_Hf": 0.63}, "Tl": {"effective_coordination_number": 2.47, "oxygen_bond_angstrom": 2.597, "share_of_its_oxygens_on_Si": 0.71, "share_of_its_oxygens_on_Hf": 0.29}}, "Si_O_Si_bridges": 44, "oxygens_on_one_Si": 8, "O_O_bonds": 0}, "structure_from_the_learned_potentials": {"cell_angstrom": [10.5, 10.5, 30.0], "elements": "O O O O O O Si O Si Si Si O O O O O Si Si Si O O O O O O Si Si Si O O O Si O O O O Si O O O O Si O O O O Si Si O O Si Si O O Si O O O O O Si Si Si Si O O O Si O O O Si O O Hf O O Hf O Hf O O O Hf O Hf O O O O Hf O Hf Hf Hf Hf O O O O O O Hf O O O Hf O Hf O O O O Hf O O Hf Hf O O O Hf O O Hf O Hf O O O Hf Hf O O O Hf Hf O O O O Hf O O O La O O O La O Tl Tl O La O O O O La La La", "tags": "101110011011010001010010011000100001011110010000100011110011111001010101211122122221221112212111211211222111121122221212211221122111221221112221111111111111111111", "positions_angstrom": [[8.082, 2.486, 10.325], [5.072, 6.774, 6.718], [5.99, 5.624, 9.809], [7.987, 4.459, 12.069], [0.48, 8.411, 12.289], [7.881, 7.636, 6.381], [1.552, 8.604, 6.724], [5.921, 7.921, 11.175], [4.398, 5.345, 9.922], [4.148, 9.952, 6.556], [8.92, 0.804, 13.619], [3.77, 6.539, 10.781], [2.979, 3.093, 6.626], [8.522, 10.009, 14.502], [3.766, 5.393, 8.448], [9.77, 1.144, 8.813], [4.413, 2.364, 6.857], [4.429, 7.63, 11.759], [8.202, 1.289, 9.217], [4.027, 4.005, 10.72], [1.189, 4.68, 8.207], [5.832, 3.13, 6.549], [3.325, 2.594, 12.808], [2.469, 7.542, 7.588], [9.342, 5.638, 5.66], [0.846, 6.866, 11.815], [3.503, 10.422, 11.995], [9.357, 4.074, 6.107], [6.7, 7.83, 8.573], [0.802, 9.751, 7.587], [1.04, 6.618, 10.209], [0.252, 5.694, 9.068], [4.373, 0.968, 6.009], [9.897, 6.681, 8.068], [2.63, 5.498, 6.125], [8.182, 6.776, 10.58], [3.447, 0.871, 9.01], [7.529, 1.247, 12.802], [0.636, 9.932, 10.216], [5.653, 2.185, 11.368], [10.022, 6.048, 12.276], [7.42, 2.819, 6.829], [1.883, 1.278, 8.827], [3.197, 5.316, 14.92], [0.444, 3.66, 6.019], [4.423, 2.023, 8.445], [1.805, 4.212, 6.751], [0.62, 0.262, 8.826], [9.359, 2.158, 14.356], [3.784, 10.035, 8.149], [9.432, 7.019, 6.528], [6.34, 7.835, 6.995], [3.422, 8.86, 11.56], [9.757, 4.802, 9.997], [6.71, 7.077, 10.015], [1.986, 6.377, 12.835], [8.34, 2.939, 5.421], [7.462, 1.465, 7.762], [4.428, 7.175, 13.319], [3.694, 0.691, 10.579], [4.603, 3.227, 12.04], [8.882, 5.445, 11.238], [3.041, 6.675, 14.1], [3.541, 6.37, 7.173], [8.438, 3.956, 7.505], [7.344, 0.268, 10.206], [2.795, 9.296, 5.851], [7.093, 1.553, 11.266], [5.598, 9.187, 6.431], [9.923, 0.33, 12.412], [0.24, 7.899, 5.984], [0.642, 9.959, 11.822], [7.807, 3.094, 22.561], [5.353, 4.025, 13.233], [2.335, 6.535, 20.338], [8.675, 10.479, 18.741], [7.806, 10.095, 22.562], [3.968, 1.34, 23.058], [0.927, 2.917, 19.072], [1.303, 6.589, 24.153], [7.85, 1.342, 24.518], [10.335, 6.591, 22.759], [10.334, 3.091, 22.761], [7.451, 3.126, 20.437], [2.597, 4.84, 24.529], [1.303, 3.089, 24.154], [1.233, 8.245, 20.611], [6.188, 3.132, 18.823], [9.031, 1.351, 20.955], [7.85, 4.841, 24.516], [6.557, 3.088, 24.148], [4.745, 8.681, 16.733], [9.22, 4.84, 23.046], [2.536, 3.289, 20.361], [5.188, 4.95, 18.919], [7.566, 10.222, 20.421], [0.157, 1.339, 24.574], [9.761, 4.73, 17.126], [5.985, 9.725, 19.322], [5.41, 1.338, 24.579], [6.431, 1.386, 20.662], [6.256, 5.255, 17.198], [1.303, 10.088, 24.154], [0.156, 4.84, 24.575], [2.556, 6.593, 22.572], [3.688, 6.486, 18.761], [10.274, 4.773, 19.201], [8.992, 4.824, 20.936], [2.798, 9.371, 16.431], [10.333, 10.089, 22.763], [6.218, 6.966, 19.264], [3.369, 1.338, 20.696], [5.081, 10.089, 22.766], [6.557, 6.588, 24.147], [2.598, 1.343, 24.531], [5.41, 8.338, 24.579], [4.772, 8.232, 18.711], [9.22, 1.34, 23.046], [0.846, 0.108, 19.528], [2.555, 3.094, 22.571], [7.808, 6.593, 22.561], [7.684, 6.484, 20.508], [1.226, 4.824, 20.719], [2.598, 8.342, 24.528], [3.969, 8.339, 23.057], [8.558, 8.381, 20.804], [8.123, 5.938, 16.908], [5.41, 4.839, 24.579], [7.849, 8.341, 24.516], [0.774, 9.212, 16.639], [2.414, 9.854, 20.471], [9.962, 1.455, 19.222], [0.156, 8.338, 24.576], [5.081, 3.089, 22.766], [6.415, 4.86, 20.611], [6.557, 10.088, 24.148], [9.221, 8.339, 23.046], [8.746, 7.853, 16.775], [8.839, 3.126, 18.987], [3.514, 0.591, 15.873], [5.082, 6.588, 22.765], [3.968, 4.839, 23.058], [2.555, 10.095, 22.572], [3.767, 4.87, 20.89], [4.633, 0.068, 13.104], [5.845, 10.405, 14.942], [3.658, 3.464, 18.682], [8.416, 5.851, 14.962], [3.831, 8.312, 20.8], [10.218, 8.433, 18.659], [0.964, 6.392, 18.792], [1.096, 2.978, 11.809], [0.622, 3.405, 15.883], [5.984, 2.075, 15.369], [3.95, 3.118, 15.036], [8.83, 6.299, 18.905], [3.144, 9.618, 18.537], [2.442, 7.951, 14.935], [1.94, 0.193, 12.454], [7.518, 3.833, 14.159], [4.914, 1.362, 18.741], [9.939, 8.134, 14.974]]}, "structure_after_r2SCAN": {"cell_angstrom": [10.5, 10.5, 30.0], "elements": "O O O O O O Si O Si Si Si O O O O O Si Si Si O O O O O O Si Si Si O O O Si O O O O Si O O O O Si O O O O Si Si O O Si Si O O Si O O O O O Si Si Si Si O O O Si O O O Si O O Hf O O Hf O Hf O O O Hf O Hf O O O O Hf O Hf Hf Hf Hf O O O O O O Hf O O O Hf O Hf O O O O Hf O O Hf Hf O O O Hf O O Hf O Hf O O O Hf Hf O O O Hf Hf O O O O Hf O O O La O O O La O Tl Tl O La O O O O La La La", "tags": "101110011011010001010010011000100001011110010000100011110011111001010101211122122221221112212111211211222111121122221212211221122111221221112221111111111111111111", "positions_angstrom": [[8.02, 2.568, 10.212], [5.072, 6.774, 6.718], [6.009, 5.593, 9.796], [8.097, 4.382, 12.139], [0.466, 8.424, 12.244], [7.881, 7.636, 6.381], [1.552, 8.604, 6.724], [5.956, 7.925, 11.139], [4.412, 5.341, 9.912], [4.148, 9.952, 6.556], [8.896, 0.855, 13.56], [3.794, 6.585, 10.688], [2.979, 3.093, 6.626], [8.328, 10.021, 14.261], [3.766, 5.393, 8.448], [9.77, 1.144, 8.813], [4.413, 2.364, 6.857], [4.456, 7.64, 11.697], [8.202, 1.289, 9.217], [4.014, 4.033, 10.746], [1.189, 4.68, 8.207], [5.832, 3.13, 6.549], [3.314, 2.605, 12.814], [2.469, 7.542, 7.588], [9.342, 5.638, 5.66], [0.859, 6.888, 11.766], [3.516, 10.41, 11.983], [9.357, 4.074, 6.107], [6.7, 7.83, 8.573], [0.802, 9.751, 7.587], [1.033, 6.652, 10.166], [0.252, 5.694, 9.068], [4.373, 0.968, 6.009], [9.897, 6.681, 8.068], [2.63, 5.498, 6.125], [8.184, 6.723, 10.6], [3.447, 0.871, 9.01], [7.583, 1.46, 12.749], [0.646, 9.944, 10.215], [5.612, 2.186, 11.317], [10.029, 6.1, 12.288], [7.42, 2.819, 6.829], [1.883, 1.278, 8.827], [3.113, 5.418, 14.883], [0.444, 3.66, 6.019], [4.423, 2.023, 8.445], [1.805, 4.212, 6.751], [0.62, 0.262, 8.826], [9.334, 2.088, 14.469], [3.784, 10.035, 8.149], [9.432, 7.019, 6.528], [6.34, 7.835, 6.995], [3.44, 8.863, 11.511], [9.792, 4.797, 10.022], [6.728, 7.046, 10.003], [2.033, 6.357, 12.702], [8.34, 2.939, 5.421], [7.462, 1.465, 7.762], [4.474, 7.125, 13.229], [3.677, 0.7, 10.576], [4.595, 3.219, 12.05], [8.906, 5.405, 11.273], [3.045, 6.723, 13.983], [3.541, 6.37, 7.173], [8.438, 3.956, 7.505], [7.386, 0.306, 10.258], [2.795, 9.296, 5.851], [7.09, 1.662, 11.227], [5.598, 9.187, 6.431], [9.945, 0.372, 12.399], [0.24, 7.899, 5.984], [0.652, 9.981, 11.819], [7.423, 3.127, 21.993], [5.385, 3.977, 13.234], [1.955, 6.542, 19.771], [8.271, 10.55, 18.149], [7.423, 10.128, 21.994], [3.584, 1.373, 22.491], [0.547, 2.978, 18.422], [0.919, 6.622, 23.586], [7.467, 1.375, 23.951], [9.951, 6.624, 22.192], [9.95, 3.124, 22.194], [7.058, 3.164, 19.886], [2.214, 4.873, 23.962], [0.92, 3.122, 23.586], [0.861, 8.256, 20.059], [5.777, 3.129, 18.326], [8.704, 1.406, 20.369], [7.466, 4.874, 23.949], [6.174, 3.122, 23.58], [4.526, 8.916, 16.35], [8.837, 4.873, 22.478], [2.161, 3.299, 19.741], [4.806, 4.925, 18.32], [7.232, 10.283, 19.879], [-0.227, 1.373, 24.006], [9.19, 4.864, 16.534], [5.621, 9.697, 18.91], [5.027, 1.372, 24.012], [6.092, 1.412, 20.141], [5.813, 5.058, 16.514], [0.92, 10.122, 23.586], [-0.228, 4.874, 24.008], [2.173, 6.626, 22.005], [3.379, 6.501, 18.259], [9.888, 4.821, 18.626], [8.597, 4.894, 20.371], [2.459, 9.56, 16.012], [9.949, 10.122, 22.195], [6.014, 6.925, 18.38], [2.972, 1.37, 20.115], [4.698, 10.122, 22.199], [6.173, 6.621, 23.58], [2.214, 1.376, 23.963], [5.026, 8.371, 24.011], [4.448, 8.236, 18.236], [8.837, 1.373, 22.479], [0.455, 0.178, 19.001], [2.172, 3.127, 22.003], [7.424, 6.626, 21.993], [7.315, 6.532, 19.936], [0.837, 4.829, 20.143], [2.214, 8.375, 23.96], [3.586, 8.372, 22.489], [8.181, 8.422, 20.252], [7.545, 6.174, 16.558], [5.026, 4.872, 24.011], [7.466, 8.374, 23.948], [0.472, 9.205, 16.128], [2.009, 9.888, 19.935], [9.564, 1.51, 18.59], [-0.228, 8.371, 24.008], [4.698, 3.122, 22.199], [6.027, 4.948, 20.01], [6.174, 10.121, 23.581], [8.837, 8.372, 22.478], [8.22, 8.057, 16.385], [8.448, 3.191, 18.432], [3.137, 0.894, 15.863], [4.698, 6.622, 22.197], [3.584, 4.872, 22.49], [2.172, 10.129, 22.004], [3.383, 4.85, 20.303], [4.644, 0.055, 13.079], [5.922, 10.299, 14.9], [3.268, 3.49, 18.023], [7.923, 6.153, 14.61], [3.467, 8.329, 20.273], [9.872, 8.507, 18.123], [0.644, 6.387, 18.189], [1.198, 2.986, 11.722], [0.53, 3.735, 15.544], [5.863, 1.922, 15.486], [3.917, 3.226, 15.092], [8.539, 6.396, 18.406], [2.764, 9.567, 18.06], [2.456, 8.077, 14.629], [1.959, 0.172, 12.464], [7.48, 3.812, 14.264], [4.545, 1.296, 18.116], [9.473, 7.964, 14.525]]}, "run_times": ["melt and quench of 2 cells with the learned potential PET-MAD, 64 runs (162 atoms): 4,202 to 8,250 s each on 4 vCPUs (AMD EPYC).", "r²SCAN relaxation, 127 runs (162 atoms): 141 to 1,299 s each on 16 vCPUs (AMD EPYC, Intel Xeon).", "HSE06 single point, 4 runs (162 atoms): 503 to 770 s each on 16 vCPUs (AMD EPYC, Intel Xeon)."]}